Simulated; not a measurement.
{"material": "amorphous Si₇₉Al₂₁ oxynitride with 13% N", "family": "silicate glasses and oxynitrides", "design": {"base": "Si", "second": "Al", "second_percent": 21, "third": null, "third_percent": 0, "fourth": null, "fourth_percent": 0, "nitrogen": 13}, "nominal_atomic_percent": {"Al": 7.56, "N": 8.32, "O": 55.7, "Si": 28.42}, "method": "One cell of this glass, which learned potentials quenched from the melt and DFT then relaxed. One cell's values scatter about the glass's. Springs kept the hot anions from pairing. So fast a quench leaves more disorder than a real glass has, and the composition may really crystallise or unmix. VASP then calculated the cells in r²SCAN+rVV10 at one k-point, without spin. A cell counts as relaxed if no force is over 0.15 eV/Å. A learned potential proposes how the ions follow a strain or a field, and directions in which it slides are pinned. That can leave one cell's modulus a fifth too high. The moduli are Voigt's averages, an upper bound. Neighbours are counted within 1.32 times the cation's usual distance to its three nearest anions, and their means are over the cations. The mean bond length averages each kind of bond's median. The formation energy is from the elements' crystals and molecules, whose runs had their own cutoff and k-meshes, with no correction. The electrons' responses are plain r²SCAN's. The spectrum is of independent electrons on a finer mesh, with the empty bands raised by HSE06's shift. Tauc's line is fitted where α is 30,000 to 200,000 per cm, and no gap is given where it ends well below the cells' lowest transitions. The index is at 633 nm, from ε∞ in a finite field, with that spectrum's dispersion.", "check_against_measurements": {"summary": "Against measurements on dense films and bulk glasses of oxides and oxynitrides, this method's mean error, and its root-mean-square error in a change, were: density 1% low and 5% (45 cases); Young's modulus 18% low and 21% (29 cases); index 1% high and 3% (34 cases); dielectric constant κ 3% low and 37% (76 cases); Tauc gap 13% low and 23% (31 cases, and 1 with no value). Over amorphous materials of all sorts, they were 1% high and 2% for 50 bond lengths, and 1% high and 13% for 53 coordination numbers. No formation energy or thermal conductivity was compared.", "properties": {"density": {"bar": "met", "least_change_taken_as_resolved": "12%"}, "Young's modulus": {"bar": "missed, with an error in a change of 21% (23% among films), against a bar of 11% and 64% for predicting no change", "least_change_taken_as_resolved": "26%"}, "refractive index": {"bar": "missed, with an error in a change of 4.1% among films, against a bar of 3.5% and 19% for predicting no change", "least_change_taken_as_resolved": "7%"}, "dielectric constant κ": {"bar": "missed, with an error in a change of 37% (45% among films), against a bar of 15% and 90% for predicting no change", "least_change_taken_as_resolved": "45%"}, "Tauc gap": {"bar": "missed, with an error in a change of 23%, against a bar of 9% and 39% for predicting no change", "least_change_taken_as_resolved": "26%"}, "mean bond length": {"bar": "missed, with an error in a change of 2.7% among films, against a bar of 2% and 22% for predicting no change", "least_change_taken_as_resolved": "4%"}, "mean coordination number": {"bar": "missed, with an error in a change of 13% (15% among films), against a bar of 10% and 69% for predicting no change", "least_change_taken_as_resolved": "17%"}}}, "atoms_in_the_cell": {"Al": 8, "N": 8, "O": 56, "Si": 28}, "density_g_per_cm3": 2.667, "youngs_modulus_gpa": 122.195, "mean_coordination": 4.139, "mean_bond_length_angstrom": 1.681, "formation_energy_ev_per_atom": -2.736, "static_dielectric_constant": 5.65, "refractive_index": 1.607, "tauc_gap_ev": 6.379, "bulk_modulus_gpa": 82.474, "shear_modulus_gpa": 48.759, "electronic_dielectric_constant": 2.546, "hse06_gap_between_levels_at_gamma_ev": 5.807, "failures": [], "structure_from_the_learned_potential": {"cubic_cell_side_angstrom": 10.807, "positions_angstrom": {"Al": [[0.58, 4.502, 9.819], [0.71, 4.358, 2.235], [2.142, 2.235, 5.733], [9.437, 9.877, 10.352], [10.698, 1.366, 1.243], [5.033, 2.858, 1.484], [8.488, 5.698, 5.984], [5.918, 2.847, 9.776]], "N": [[3.52, 0.817, 6.213], [5.319, 1.905, 8.306], [5.923, 2.932, 5.722], [3.285, 3.393, 6.612], [3.538, 10.493, 8.73], [2.882, 9.156, 6.186], [3.961, 5.062, 8.669], [3.917, 1.657, 2.179]], "O": [[8.048, 4.931, 7.481], [2.684, 4.022, 2.877], [4.561, 5.035, 4.603], [8.755, 2.887, 5.29], [8.975, 6.599, 1.973], [5.946, 6.916, 9.111], [3.951, 8.245, 10.147], [10.685, 8.943, 0.279], [7.599, 8.839, 6.057], [0.868, 7.326, 6.963], [0.926, 6.035, 2.499], [3.345, 10.282, 0.846], [10.012, 0.867, 10.387], [10.208, 5.026, 5.984], [5.477, 10.552, 10.12], [6.135, 10.267, 7.556], [9.678, 1.147, 7.796], [0.504, 2.659, 6.05], [10.122, 5.381, 8.791], [7.591, 8.676, 2.811], [3.109, 6.284, 6.411], [10.438, 4.639, 0.701], [4.514, 5.906, 0.262], [10.624, 3.821, 3.66], [9.088, 7.389, 4.595], [2.09, 4.794, 10.647], [1.099, 10.735, 7.592], [7.379, 0.656, 5.482], [8.671, 3.079, 9.354], [5.196, 4.358, 2.261], [6.51, 4.384, 9.192], [5.704, 10.296, 2.032], [3.51, 6.51, 2.761], [9.604, 9.541, 8.657], [2.02, 1.773, 4.088], [6.602, 2.397, 0.701], [1.165, 2.599, 1.661], [7.271, 5.212, 4.853], [9.292, 7.049, 6.968], [1.773, 7.488, 4.482], [4.394, 3.335, 10.662], [0.727, 0.029, 1.884], [8.098, 4.203, 1.837], [5.664, 5.537, 6.803], [1.377, 5.01, 7.833], [9.139, 1.792, 1.827], [1.858, 8.424, 2.009], [6.129, 7.973, 0.784], [5.384, 9.822, 5.115], [8.282, 5.584, 10.396], [3.462, 10.201, 3.551], [7.966, 9.853, 0.469], [7.047, 2.265, 3.323], [10.05, 9.65, 6.124], [10.231, 8.8, 2.858], [0.444, 2.838, 9.362]], "Si": [[9.119, 8.34, 5.964], [6.66, 10.128, 6.038], [1.997, 7.109, 2.92], [6.862, 9.265, 1.468], [5.183, 7.268, 10.521], [5.875, 4.671, 5.442], [8.385, 4.694, 9.012], [0.003, 5.955, 7.335], [4.625, 2.327, 6.758], [5.193, 0.247, 8.586], [5.58, 5.517, 8.388], [2.652, 10.432, 7.323], [10.295, 10.452, 7.546], [7.316, 2.196, 4.954], [8.965, 7.841, 2.994], [3.814, 10.176, 5.121], [2.941, 4.922, 7.306], [4.151, 10.779, 2.179], [3.955, 9.841, 10.251], [8.948, 5.303, 1.03], [0.501, 9.259, 1.717], [2.468, 2.35, 2.698], [10.276, 3.486, 5.17], [4.028, 5.028, 3.098], [3.635, 4.786, 10.297], [7.816, 2.629, 1.922], [2.193, 7.565, 6.018], [9.915, 2.001, 9.161]]}}, "structure_relaxed_by_dft": {"cubic_cell_side_angstrom": 10.777, "positions_angstrom": {"Al": [[0.596, 4.491, 9.766], [0.715, 4.346, 2.206], [2.132, 2.222, 5.725], [9.404, 9.841, 10.324], [10.68, 1.365, 1.223], [5.038, 2.845, 1.483], [8.468, 5.68, 5.943], [5.923, 2.834, 9.745]], "N": [[3.507, 0.812, 6.199], [5.311, 1.908, 8.277], [5.908, 2.931, 5.691], [3.269, 3.389, 6.597], [3.521, 10.481, 8.714], [2.859, 9.13, 6.179], [3.953, 5.059, 8.649], [3.922, 1.654, 2.2]], "O": [[8.026, 4.9, 7.436], [2.681, 4.017, 2.848], [4.531, 5.024, 4.59], [8.728, 2.882, 5.261], [8.954, 6.585, 1.962], [5.942, 6.919, 9.082], [3.938, 8.228, 10.125], [10.663, 8.916, 0.273], [7.575, 8.797, 6.043], [0.853, 7.314, 6.951], [0.926, 6.023, 2.464], [3.322, 10.266, 0.851], [9.989, 0.853, 10.35], [10.191, 5.012, 5.961], [5.462, 10.54, 10.105], [6.115, 10.228, 7.542], [9.62, 1.147, 7.762], [0.494, 2.642, 6.048], [10.074, 5.353, 8.769], [7.577, 8.656, 2.832], [3.086, 6.265, 6.392], [10.407, 4.619, 0.682], [4.518, 5.889, 0.266], [10.614, 3.817, 3.643], [9.074, 7.344, 4.595], [2.088, 4.764, 10.635], [1.08, 10.703, 7.595], [7.36, 0.642, 5.468], [8.635, 3.062, 9.341], [5.201, 4.347, 2.254], [6.494, 4.381, 9.162], [5.688, 10.274, 2.044], [3.512, 6.505, 2.742], [9.549, 9.507, 8.625], [2.001, 1.773, 4.079], [6.6, 2.379, 0.692], [1.17, 2.594, 1.638], [7.249, 5.21, 4.811], [9.265, 7.02, 6.967], [1.762, 7.466, 4.463], [4.396, 3.316, 10.636], [0.729, 0.035, 1.888], [8.076, 4.191, 1.836], [5.645, 5.537, 6.774], [1.366, 5.006, 7.849], [9.134, 1.789, 1.822], [1.869, 8.408, 1.993], [6.116, 7.956, 0.8], [5.36, 9.779, 5.098], [8.242, 5.578, 10.365], [3.432, 10.157, 3.546], [7.949, 9.839, 0.49], [7.022, 2.239, 3.305], [10.025, 9.626, 6.094], [10.218, 8.769, 2.864], [0.45, 2.821, 9.322]], "Si": [[9.097, 8.309, 5.958], [6.635, 10.085, 6.023], [1.996, 7.093, 2.902], [6.846, 9.245, 1.489], [5.177, 7.257, 10.496], [5.858, 4.668, 5.413], [8.353, 4.681, 8.979], [10.764, 5.943, 7.322], [4.617, 2.334, 6.738], [5.18, 0.255, 8.565], [5.569, 5.518, 8.359], [2.633, 10.411, 7.313], [10.248, 10.423, 7.521], [7.291, 2.181, 4.939], [8.948, 7.812, 2.998], [3.792, 10.139, 5.114], [2.929, 4.91, 7.295], [4.131, 10.746, 2.187], [3.936, 9.826, 10.227], [8.922, 5.289, 1.019], [0.508, 9.236, 1.714], [2.462, 2.343, 2.69], [10.253, 3.473, 5.149], [4.025, 5.021, 3.079], [3.635, 4.766, 10.277], [7.803, 2.613, 1.914], [2.173, 7.549, 6.002], [9.883, 1.991, 9.13]]}}, "run_times": ["melt and quench on the learned potential PET-MAD-S 1.6 (with VASP's single points, to correct its pressure), 6 runs (100 to 103 atoms): 3,552 to 3,865 s each on 4 vCPUs (Intel Xeon).", "r²SCAN+rVV10 relaxation in VASP, 6 runs (100 to 103 atoms): 175 to 692 s each on 16 vCPUs (AMD EPYC, Intel Xeon).", "r²SCAN response to a field in VASP, 4 runs (100 atoms): 457 to 1,294 s each on 16 vCPUs (AMD EPYC, Intel Xeon).", "r²SCAN+rVV10 force constants in VASP, 4 runs (100 atoms): 370 to 592 s each on 16 vCPUs (AMD EPYC, Intel Xeon).", "r²SCAN+rVV10 elastic constants in VASP, 6 runs (100 to 103 atoms): 572 to 1,142 s each on 16 vCPUs (AMD EPYC, Intel Xeon).", "HSE06 levels in VASP, 4 runs (100 atoms): 96 to 172 s each on 16 vCPUs (AMD EPYC, Intel Xeon).", "r²SCAN optical spectrum in VASP, 4 runs (100 atoms): 391 to 575 s each on 16 vCPUs (AMD EPYC, Intel Xeon)."]}